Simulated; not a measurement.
{"material": "amorphous Ta₅₄Ba₃₁Zr₁₅ oxide", "family": "optical oxide films and glasses", "design": {"base": "Ta", "second": "Zr", "second_percent": 15, "third": "Ba", "third_percent": 31, "fourth": null, "fourth_percent": 0}, "nominal_atomic_percent": {"Ba": 10.47, "O": 66.22, "Ta": 18.24, "Zr": 5.07}, "method": "One cell of this glass, which learned potentials quenched from the melt and DFT then relaxed. One cell's values scatter about the glass's. Springs kept the hot anions from pairing. So fast a quench leaves more disorder than a real glass has, and the composition may really crystallise or unmix. VASP then calculated the cells in r²SCAN+rVV10 at one k-point, without spin. A cell counts as relaxed if no force is over 0.15 eV/Å. A learned potential proposes how the ions follow a strain or a field, and directions in which it slides are pinned. That can leave one cell's modulus a fifth too high. The moduli are Voigt's averages, an upper bound. Neighbours are counted within 1.32 times the cation's usual distance to its three nearest anions, and their means are over the cations. The mean bond length averages each kind of bond's median. The formation energy is from the elements' crystals and molecules, whose runs had their own cutoff and k-meshes, with no correction. The electrons' responses are plain r²SCAN's. The spectrum is of independent electrons on a finer mesh, with the empty bands raised by HSE06's shift. Tauc's line is fitted where α is 30,000 to 200,000 per cm, and no gap is given where it ends well below the cells' lowest transitions. The index is at 633 nm, from ε∞ in a finite field, with that spectrum's dispersion.", "check_against_measurements": {"summary": "Against measurements on dense films and bulk glasses of oxides and oxynitrides, this method's mean error, and its root-mean-square error in a change, were: density 1% low and 5% (45 cases); Young's modulus 18% low and 21% (29 cases); index 1% high and 3% (34 cases); dielectric constant κ 3% low and 37% (76 cases); Tauc gap 13% low and 23% (31 cases, and 1 with no value). Over amorphous materials of all sorts, they were 1% high and 2% for 50 bond lengths, and 1% high and 13% for 53 coordination numbers. No formation energy or thermal conductivity was compared.", "properties": {"density": {"bar": "met", "least_change_taken_as_resolved": "12%"}, "Young's modulus": {"bar": "missed, with an error in a change of 21% (23% among films), against a bar of 11% and 64% for predicting no change", "least_change_taken_as_resolved": "26%"}, "refractive index": {"bar": "missed, with an error in a change of 4.1% among films, against a bar of 3.5% and 19% for predicting no change", "least_change_taken_as_resolved": "7%"}, "dielectric constant κ": {"bar": "missed, with an error in a change of 37% (45% among films), against a bar of 15% and 90% for predicting no change", "least_change_taken_as_resolved": "57%"}, "Tauc gap": {"bar": "missed, with an error in a change of 23%, against a bar of 9% and 39% for predicting no change", "least_change_taken_as_resolved": "26%"}, "mean bond length": {"bar": "missed, with an error in a change of 2.7% among films, against a bar of 2% and 22% for predicting no change", "least_change_taken_as_resolved": "4%"}, "mean coordination number": {"bar": "missed, with an error in a change of 13% (15% among films), against a bar of 10% and 69% for predicting no change", "least_change_taken_as_resolved": "17%"}}}, "atoms_in_the_cell": {"Ba": 10, "O": 65, "Ta": 18, "Zr": 5}, "density_g_per_cm3": 6.567, "youngs_modulus_gpa": 70.787, "mean_coordination": 6.333, "mean_bond_length_angstrom": 2.285, "formation_energy_ev_per_atom": -3.257, "static_dielectric_constant": 15.235, "refractive_index": 1.969, "tauc_gap_ev": 4.921, "bulk_modulus_gpa": 66.152, "shear_modulus_gpa": 26.78, "electronic_dielectric_constant": 3.748, "hse06_gap_between_levels_at_gamma_ev": 4.704, "failures": [], "structure_from_the_learned_potential": {"cubic_cell_side_angstrom": 11.591, "positions_angstrom": {"Ba": [[1.546, 6.258, 3.713], [9.123, 6.389, 2.86], [5.925, 3.055, 1.866], [9.15, 10.074, 1.191], [1.816, 0.474, 8.237], [11.349, 1.608, 4.599], [3.734, 8.91, 10.711], [7.014, 4.409, 8.323], [10.374, 9.291, 6.38], [9.644, 1.58, 9.532]], "O": [[6.075, 4.485, 10.89], [11.427, 7.329, 2.055], [6.368, 10.518, 3.237], [10.681, 0.876, 2.158], [1.158, 11.112, 3.193], [4.071, 0.383, 9.753], [11.135, 4.293, 7.388], [5.407, 8.732, 5.305], [8.453, 1.059, 0.396], [1.799, 1.392, 11.108], [0.741, 11.148, 5.885], [3.024, 11.276, 1.074], [8.424, 2.078, 3.235], [6.689, 1.141, 5.043], [7.23, 9.77, 10.958], [1.865, 2.987, 7.712], [3.682, 2.088, 5.817], [9.739, 5.992, 0.163], [9.108, 9.222, 3.717], [5.627, 11.218, 6.732], [9.439, 0.404, 6.085], [11.477, 5.846, 9.761], [10.764, 2.848, 0.397], [6.254, 4.038, 4.255], [1.893, 9.929, 9.495], [5.578, 9.206, 8.547], [10.694, 6.376, 5.112], [8.622, 8.73, 8.606], [7.783, 2.276, 6.98], [3.695, 10.614, 3.838], [11.221, 8.294, 8.624], [1.398, 8.56, 4.77], [7.446, 7.234, 4.739], [10.396, 8.309, 11.063], [7.739, 10.011, 5.9], [5.748, 6.431, 7.145], [4.054, 2.975, 11.518], [4.934, 6.496, 3.437], [4.034, 5.15, 5.877], [7.728, 11.523, 8.512], [7.059, 8.194, 2.372], [4.702, 8.995, 1.582], [3.485, 8.036, 7.324], [2.239, 4.411, 10.375], [7.798, 6.486, 10.081], [1.428, 2.412, 1.736], [3.274, 10.63, 6.243], [8.599, 3.826, 10.182], [1.542, 3.856, 4.935], [2.158, 5.44, 7.538], [9.302, 6.178, 7.695], [5.366, 0.423, 0.709], [1.345, 7.922, 11.244], [7.899, 4.935, 5.892], [6.88, 5.914, 1.303], [8.466, 3.895, 1.372], [4.742, 1.117, 3.122], [9.794, 3.613, 5.006], [3.963, 6.612, 9.641], [0.863, 5.088, 0.882], [11.018, 10.996, 9.081], [0.25, 3.009, 9.783], [0.04, 10.624, 0.171], [4.451, 4.439, 8.698], [4.336, 6.158, 0.546]], "Ta": [[9.332, 2.131, 1.545], [0.161, 9.546, 9.986], [3.734, 1.082, 11.352], [4.232, 4.849, 10.625], [4.702, 9.451, 6.796], [7.269, 9.802, 9.178], [5.536, 7.162, 1.828], [2.767, 3.709, 6.24], [0.839, 4.494, 8.803], [7.357, 9.09, 4.225], [8.038, 5.096, 11.388], [1.901, 10.284, 4.716], [0.984, 3.299, 0.148], [9.899, 5.164, 6.21], [4.798, 10.913, 2.2], [7.674, 0.325, 6.557], [3.957, 6.229, 7.783], [0.032, 6.804, 0.314]], "Zr": [[4.708, 0.572, 5.047], [7.823, 2.981, 4.986], [6.036, 5.859, 5.168], [9.681, 7.087, 9.457], [0.966, 0.312, 1.329]]}}, "structure_relaxed_by_dft": {"cubic_cell_side_angstrom": 11.571, "positions_angstrom": {"Ba": [[1.56, 6.244, 3.703], [9.114, 6.329, 2.876], [5.872, 3.078, 1.873], [9.144, 10.019, 1.194], [1.832, 0.484, 8.206], [11.336, 1.594, 4.576], [3.734, 8.888, 10.706], [6.999, 4.4, 8.312], [10.386, 9.258, 6.332], [9.636, 1.583, 9.489]], "O": [[6.061, 4.478, 10.861], [11.395, 7.33, 2.06], [6.388, 10.51, 3.219], [10.661, 0.852, 2.144], [1.157, 11.074, 3.176], [4.081, 0.391, 9.712], [11.062, 4.241, 7.411], [5.415, 8.742, 5.293], [8.464, 1.016, 0.351], [1.788, 1.379, 11.087], [0.751, 11.135, 5.878], [3.037, 11.258, 1.063], [8.394, 2.027, 3.227], [6.665, 1.137, 5.071], [7.206, 9.726, 10.961], [1.818, 2.991, 7.717], [3.661, 2.092, 5.838], [9.718, 5.97, 0.236], [9.119, 9.218, 3.736], [5.62, 11.193, 6.751], [9.442, 0.409, 6.082], [11.435, 5.84, 9.76], [10.756, 2.894, 0.479], [6.23, 4.018, 4.261], [1.925, 9.903, 9.432], [5.554, 9.165, 8.547], [10.718, 6.354, 5.103], [8.618, 8.741, 8.574], [7.796, 2.288, 6.978], [3.692, 10.586, 3.817], [11.23, 8.274, 8.583], [1.374, 8.534, 4.772], [7.444, 7.215, 4.734], [10.378, 8.29, 11.019], [7.73, 9.997, 5.908], [5.727, 6.414, 7.116], [4.019, 2.99, 11.49], [4.914, 6.5, 3.437], [3.984, 5.167, 5.852], [7.706, 11.508, 8.521], [7.067, 8.171, 2.38], [4.709, 8.992, 1.583], [3.434, 8.024, 7.271], [2.229, 4.426, 10.347], [7.802, 6.499, 10.076], [1.456, 2.389, 1.749], [3.282, 10.637, 6.219], [8.597, 3.821, 10.164], [1.506, 3.843, 4.935], [2.117, 5.437, 7.525], [9.276, 6.189, 7.65], [5.366, 0.469, 0.712], [1.333, 7.922, 11.204], [7.898, 4.92, 5.866], [6.865, 5.905, 1.304], [8.404, 3.858, 1.373], [4.735, 1.117, 3.139], [9.793, 3.613, 4.957], [3.997, 6.612, 9.608], [0.894, 5.099, 0.905], [11.02, 10.977, 9.044], [0.24, 3.011, 9.826], [0.053, 10.589, 0.148], [4.413, 4.421, 8.654], [4.322, 6.159, 0.544]], "Ta": [[9.297, 2.102, 1.533], [0.193, 9.525, 9.951], [3.731, 1.085, 11.317], [4.218, 4.852, 10.586], [4.69, 9.431, 6.8], [7.243, 9.779, 9.177], [5.522, 7.165, 1.824], [2.736, 3.714, 6.243], [0.816, 4.481, 8.802], [7.353, 9.08, 4.222], [8.025, 5.093, 11.375], [1.903, 10.255, 4.707], [0.999, 3.306, 0.169], [9.889, 5.144, 6.188], [4.804, 10.917, 2.197], [7.672, 0.321, 6.569], [3.929, 6.23, 7.745], [0.019, 6.795, 0.314]], "Zr": [[4.684, 0.565, 5.073], [7.818, 2.96, 4.977], [6.025, 5.852, 5.146], [9.667, 7.105, 9.395], [0.967, 0.298, 1.32]]}}, "run_times": ["melt and quench on the learned potential PET-MAD-S 1.6 (with VASP's single points, to correct its pressure), 6 runs (98 to 100 atoms): 6,639 to 11,992 s each on 4 vCPUs (AMD EPYC, Intel Xeon).", "r²SCAN+rVV10 relaxation in VASP, 6 runs (98 to 100 atoms): 743 to 2,245 s each on 16 vCPUs (AMD EPYC, Intel Xeon).", "r²SCAN response to a field in VASP, 4 runs (98 to 100 atoms): 1,295 to 3,207 s each on 16 vCPUs (AMD EPYC, Intel Xeon).", "r²SCAN+rVV10 force constants in VASP, 4 runs (98 to 100 atoms): 757 to 1,261 s each on 16 vCPUs (AMD EPYC).", "r²SCAN+rVV10 elastic constants in VASP, 6 runs (98 to 100 atoms): 1,028 to 1,860 s each on 16 vCPUs (AMD EPYC, Intel Xeon).", "HSE06 levels in VASP, 4 runs (98 to 100 atoms): 237 to 541 s each on 16 vCPUs (AMD EPYC).", "r²SCAN optical spectrum in VASP, 4 runs (98 to 100 atoms): 1,011 to 1,642 s each on 16 vCPUs (AMD EPYC)."]}